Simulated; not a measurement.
{"defect": "interstitial O", "place": "0.4 Å into the Si₀.₅Ge₀.₅ from interface 1, strained Si₀.₅Ge₀.₅(001) under SiO₂", "stack": "SiO₂ on strained Si₀.₅Ge₀.₅(001)", "series": ["interstitial O in a stack of SiO₂ on strained Si₀.₅Ge₀.₅(001), by its depth at interface 1, strained Si₀.₅Ge₀.₅(001) under SiO₂"], "model": "The clean cell has 208 atoms and is 10.9 × 10.9 Å in the plane. It repeats 18 Å of Si₀.₅Ge₀.₅ and 12 Å of amorphous SiO₂, with no vacuum. In the plane the Si₀.₅Ge₀.₅ has r²SCAN's lattice constant of Si (a = 5.444 Å). The alloy is ordered, but its atoms that bond to the film's anions are all Si, and so are those that bear H. Its band edges are those of a 16-atom cell, which in r²SCAN lay within 0.06 eV (about 10% of the gap) of the mean of six random 64-atom ones. The film is one small, fully bonded network of about 2.2 g/cm³, which stands in for the glass. The channel's atoms with one, two and three bonds to O number 2, 5 and 2 at interface 1, and 2, 5 and 0 at interface 2. The cell has the bonds of a model of SiO₂ on Si(001). That is one of 48 networks that were annealed by switching bonds under a model of springs, with six H atoms on chosen sorts of site. The learned potential PET-MAD relaxed the lowest, and r²SCAN chose among eight for a low energy, a clean gap, a small field in the channel and a usual density. The cell was aged until 47 anneals and pushes with PET-MAD proposed nothing that r²SCAN put 0.01 eV lower. r²SCAN then relaxed its atoms and its period. A real interface has many local structures, and this is only one. The disorder of so small a cell leaves a built-in field of about 0.5 V/nm in the film, in HSE06, which shifts its levels with depth.", "method": "Plane-wave PAW DFT in our DFT code, with waves that fade out about a cutoff of 510 eV and end at 561, the one k-point (¼, ¼, ¼) and 0.01 eV of Gaussian smearing. The meta-GGA r²SCAN and the screened hybrid HSE06 each relaxed all the atoms, at a fixed lattice. The learned potential PET-MAD, which knows no charge, relaxed 140 starts near this site and proposed 22 forms. Rough neutral single points, and then the relaxed states' orbitals, suggested which charges could be stable with the Fermi level between about -1.6 and 2.5 eV on HSE06's scale below. No charge past ±4 was tried, nor past ±2 in a cell that differs from the clean one only by an O atom or an added H. r²SCAN relaxed the likeliest forms, and some that were built by rule, with the charge +2, +1, 0, −1 or −2. In each charge that it held, it also relaxed any new form among the lowest two that another learned potential found from those forms and 32 or more distortions. That search had two rounds, whose starts and forms are counted together, repeats included. The second had more and other distortions, and handed up to twice as many forms to r²SCAN. HSE06 relaxed the lowest of them and further starts, with the charge +1 or 0. Each charge's lowest state was then solved again, in every functional, with a free spin and a search for lower electronic states. A charge counts only if it stays at the defect. Its periodic images are removed by this study's own solution of Komsa and Pasquarello's model, with a Gaussian charge and a fitted dipole between layers of calculated permittivity, lined up at the far atoms. As a check, HSE06 relaxed each state again in a cell of twice the area, without that search. A layer's band edges are calculated apart, in the same functional on a k-mesh, and lined up by the potential at its inner atoms. They are the bulk material's, and lack a thin layer's confinement, though a monolayer's are those of the lone sheet. A crystal's have r²SCAN's shift from spin–orbit coupling, which nothing else has, and a glass's lie in the tails of its bands. No energy has vibrations or temperature.", "known_errors": "Against 10 measured levels of dangling bonds at Si and SiC under SiO₂, HSE06 was 0.58 eV off on average (28% of the gap). That failed our check, as it did no better between like cases than predicting no change. On Si its +1/0 levels were on average 0.31 eV too low (28%), and its 0/−1 levels 0.13 eV too high (12%). On SiC those of a C adatom over a second-layer C, which may not be the measured centre, were 2.01 eV too high (62%). Against 46 measured levels of main-group defects in bulk crystals, placed in the middle of such stacks' channels, HSE06 gave a value for 43, and was 0.13 eV off on average (7% of the gap). That missed our marks, but beat predicting no change between like cases. Against 24 measured levels of transition metals placed likewise, HSE06 was 0.18 eV off on average (13% of the gap). That passed our check. Against 9 measured levels in insulators, which are less surely assigned, HSE06 gave a value for 7, and was 0.54 eV off on average (8% of the insulator's calculated gap), mostly too low. That missed our marks, but beat predicting no change between like cases. Against 36 measured valence offsets at insulators, HSE06 was 0.73 eV off on average (36% of their size), mostly too low. That missed our marks, but beat predicting no change between like cases. HSE06's isotropic hyperfine couplings were a median of 22% from 9 measured ones. That missed our marks, but beat predicting no change between like cases. This stack's HSE06 barrier for electrons from Si₀.₅Ge₀.₅ into amorphous SiO₂, as a mean over its interfaces, is 0.70 eV (23%) under one laboratory's measurement. A 4×4 k-mesh moved r²SCAN's formation energies of seven defects by up to 0.03 eV (about 1%) in a stack on Si that is 12 Å wide, and a Si vacancy's by 0.18 eV (about 5%) in one of 11 Å. The search for forms had one round unless the method says two, and it can miss a lower one, above all in a glass. After one round, a harder search put some charge over 0.1 eV lower in r²SCAN in 18 of 70 random defects, by 0.55 eV on average (19% of those formation energies) and up to 1.3. After two, a third round did so in 8 of 50 others, by 0.47 eV on average (23% of those formation energies) and up to 1.0. A state with fewer than two unpaired electrons had our DFT code's light search for lower electronic states, and its standard one lowered none of 180 such states. In 139 defects, VASP's r²SCAN levels on the same structures differed by 0.02 eV on average (0.8% of the first layer's HSE06 gap).", "notes": ["In HSE06 these atoms have left their sites in the clean stack, by up to 1.5 Å: in charge 0, Ge95. The energies and levels of such a charge include that rearrangement.", "None of the other charges that were tried gave HSE06 a deep level in that range. This cell can't show a shallow level."], "conventions": "Edges, levels and orbitals count from each functional's own valence edge of Si₀.₅Ge₀.₅, where that layer comes nearest to the defect. A formation energy has the Fermi level there, and exchanges atoms with O₂ molecules. Atoms keep their numbers in the clean stack. The near atoms' places count from the defect's centre, with z across the layers. Each is at its periodic image nearest that, so a bond may cross the cell's edge. An IAO charge is an atom's charge in our DFT code's intrinsic atomic orbitals.", "band_edges_eV": {"HSE06": {"Si₀.₅Ge₀.₅": {"valence": 0.0, "conduction": 0.74}, "amorphous SiO₂": {"valence": -3.99, "conduction": 3.48}}, "HISS": {"Si₀.₅Ge₀.₅": {"valence": 0.0, "conduction": 0.98}, "amorphous SiO₂": {"valence": -4.53, "conduction": 4.01}}, "TASK": {"Si₀.₅Ge₀.₅": {"valence": 0.0, "conduction": 0.72}, "amorphous SiO₂": {"valence": -3.8, "conduction": 4.69}}, "r²SCAN": {"Si₀.₅Ge₀.₅": {"valence": 0.0, "conduction": 0.42}, "amorphous SiO₂": {"valence": -3.37, "conduction": 2.99}}, "G₀W₀ from HSE06, in the bulk crystal, on HSE06's scale, with no like correction to the defect's levels": {"known_error": "G₀W₀'s edges aren't shown to be better than the hybrids'. It has no vertex terms or vibrations, its gap of Si is 1.41 eV, or 26% over the 1.12 measured at room temperature, and a start from r²SCAN made seven crystals' gaps 6 to 15% narrower.", "Si₀.₅Ge₀.₅": {"valence": -0.55, "conduction": 0.43}}}, "lowest held charges as the Fermi level rises through the gap of Si₀.₅Ge₀.₅": {"HSE06": ["0"], "HISS": ["0"], "TASK": ["0"], "r²SCAN": ["0"]}, "charge_states": [{"charge": "0", "formation_energy_eV": {"HSE06": -2.77, "HISS": -3.02, "r²SCAN": -2.92}, "in_HSE06": {"net_spin_moment_mu_B": 0, "atoms": [{"atom": "O209", "bonds_angstrom": {"Si98": 1.598, "Ge103": 1.832}, "bond_angles_degrees": [145.6], "iao_charge": -0.89}, {"atom": "Si90", "bonds_angstrom": {"O108": 1.683, "Si81": 2.327, "Ge82": 2.366, "Ge95": 2.419}, "bond_angles_degrees": [98.3, 101.6, 109.5, 112.6, 112.7, 120.2], "iao_charge": 0.6, "iao_charge_in_the_clean_stack": 0.49}, {"atom": "Si98", "bonds_angstrom": {"O209": 1.598, "O203": 1.615, "O208": 1.636, "Ge95": 2.287}, "bond_angles_degrees": [102.6, 108.3, 110.0, 110.5, 112.1, 112.9], "iao_charge": 1.5, "iao_charge_in_the_clean_stack": 1.08}, {"atom": "Ge95", "bonds_angstrom": {"Si98": 2.287, "Si85": 2.378, "Si90": 2.419, "Ge84": 2.44}, "bond_angles_degrees": [96.0, 98.6, 107.7, 107.7, 116.0, 128.5], "iao_charge": -0.24, "iao_charge_in_the_clean_stack": -0.16}, {"atom": "Ge103", "bonds_angstrom": {"O209": 1.832, "Si105": 2.347, "Si125": 2.423, "Si96": 2.431}, "bond_angles_degrees": [70.8, 106.7, 110.2, 113.8, 119.2, 122.5], "iao_charge": 0.17, "iao_charge_in_the_clean_stack": -0.24}], "new_bonds_angstrom": {"Si90–Ge95": 2.42, "Si98–O209": 1.6, "Ge103–O209": 1.83}, "broken_bonds_angstrom": {"Si90–Si98": 3.5, "Ge95–Ge103": 4.4}, "largest_move_of_a_host_atom_angstrom": {"within 5 Å": 1.49, "beyond": 0.42}, "included_correction_for_periodic_images_eV": 0.0, "near_atoms_angstrom": {"O209": [0.0, 0.0, 0.0], "Si98": [-0.84, -1.36, 0.0], "Ge103": [1.62, 0.77, 0.35], "Si105": [-0.08, 2.12, 1.23], "O208": [-2.43, -1.04, 0.24], "O203": [-0.31, -2.43, 1.09], "O200": [-0.62, 1.09, 2.4], "Ge95": [-0.58, -2.11, -2.14], "Si100": [-1.43, 2.83, -0.51], "Si125": [2.71, -0.62, 2.01], "Si92": [-2.6, 1.36, -1.91], "Si96": [2.71, 1.43, -1.72], "O152": [2.25, -2.16, 1.72], "Ge84": [-1.38, -0.12, -3.32], "Si99": [-3.61, -0.12, -0.43], "Si123": [0.99, -3.2, 1.66], "O174": [0.21, 3.54, 2.0], "Si85": [1.41, -2.84, -3.23], "Si90": [-2.4, -3.7, -2.08], "O108": [-3.0, -3.93, -0.52], "Si81": [-4.0, -2.64, -3.39], "Ge82": [-1.33, 5.4, -3.21]}}, "change of HSE06's formation energy in a cell of twice the area, eV": 0.11, "higher_forms_without_the_electronic_search": {"r²SCAN": [{"eV_higher": 1.08, "net_spin_moment_mu_B": 0, "new_bonds_angstrom": {"Si98–O200": 1.62, "Si98–O209": 1.62, "Si117–O209": 1.65}, "broken_bonds_angstrom": {"Si90–Si98": 4.23, "Ge95–Si98": 3.61, "Si117–O200": 2.97}}]}}], "to_add_to_HSE06's_formation_energies_eV": {"with O from amorphous SiO₂ that is in equilibrium with the element Si": 4.29}, "charges_tried_and_not_held": {"HSE06": {"+1": "a hole lay in the stack's own filled states, wholly or in part"}, "r²SCAN": {"+2": "the charge or a change of bonds went elsewhere in the stack", "+1": "a hole lay in the stack's own filled states, wholly or in part", "−1": "an electron lay in the stack's own empty states, wholly or in part", "−2": "the charge or a change of bonds went elsewhere in the stack"}}, "agreement_of_the_functionals": {"formation_energies_of_one_sign": "1 of 1"}, "run_times": ["r²SCAN relaxation in our DFT code (208 atoms): 57 s on 16 vCPUs (AMD EPYC).", "search of the defect's forms with the learned potential PET-MAD, 2 runs (209 atoms): 336 to 685 s each on 16 vCPUs (Intel Xeon).", "r²SCAN single point with a search for lower states in our DFT code (208 atoms): 113 s on 16 vCPUs (AMD EPYC).", "r²SCAN rough single points on the proposed forms in our DFT code, 6 runs (209 atoms): 41 to 120 s each on 16 vCPUs (AMD EPYC, AMD EPYC 9755, Intel Xeon, Intel Xeon 6975P-C).", "r²SCAN relaxation in our DFT code, 16 runs (208 to 209 atoms): 11 to 26 s each on one H100.", "relaxations with a learned potential, and not DFT, 2 runs (209 atoms): 6 to 8 s each on one shared H100.", "r²SCAN single point with a search for lower states in our DFT code (209 atoms): 13 s on one H100.", "HSE06 relaxation in our DFT code (208 atoms): 292 s on 16 vCPUs (AMD EPYC).", "HSE06 single point with a search for lower states in our DFT code (208 atoms): 31 s on one H200.", "HSE06 relaxation in our DFT code, 3 runs (209 to 417 atoms): 17 to 41 s each on one H100.", "HSE06 single point with a search for lower states in our DFT code (209 atoms): 37 s on one H100.", "HISS single point with a search for lower states in our DFT code, 2 runs (208 to 209 atoms): 58 to 64 s each on one H100.", "TASK single point with a search for lower states in our DFT code (209 atoms): 15 s on one H100.", "TASK single point with a search for lower states in our DFT code (208 atoms): 99 s on 16 vCPUs (AMD EPYC).", "HSE06 relaxation in our DFT code (416 atoms): 37 s on one H200."]}